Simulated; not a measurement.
{"title": "Diffusion of Cd through Ta₂N, by Ta vacancies", "series": ["Cd in conducting nitrides, on a metal's site", "Guests in Ta₂N, on the Ta site"], "method": "Plane-wave PAW DFT in our DFT code, in a neutral periodic cell of the ideal crystal, of fixed size, at 0 K, with no zero-point energy or spin–orbit coupling. The learned potential PET-OMat-S 1.0 proposed starting structures, and gives none of the values. r²SCAN relaxed them with quicker settings: a 2×2×2 k-mesh, a smearing of 0.2 eV, coarser grids, larger cores for a host's late metals, and plane waves that fade out around 390 eV. r²SCAN's energies are single points at those structures, on a 6×6×6 mesh (interpolated from a coarser one) with that cutoff at 510 eV and a search for lower electronic and magnetic states, and are extrapolated from a smearing of 0.1 eV to none. PBEsol, RPBE and optB86b-vdW gave single points on the coarse mesh, with spin only where r²SCAN has moments and with those structures stretched to each one's own lattice, and take r²SCAN's correction for the mesh. Tantalum has 13 valence electrons.", "search": "The potential found 24 forms and tried 111 paths between them. r²SCAN then made 22 relaxations, screened the saddles that could matter by single points, and made 24 climbing-image elastic bands, from bent starts. No saddle's vibrations were calculated. The search allows one vacancy, within 5.5 Å of the guest, and at most one host atom on a wrong site, so it leaves out clusters of vacancies. This is diffusion through the perfect lattice, while in a real film grain boundaries are often much faster.", "definitions": "The migration barrier is the highest saddle of the lowest path found on which the guest can travel without end, over the defect's lowest form. The pair has to travel as a whole, so the vacancy must also get round the guest, or leave it and come back. A binding energy is positive where the two attract. The activation energies are the highest saddle over the lone guest on its site, with and without the cost of making the vacancy, and hold at low temperature while few guests are paired. But where a vacancy costs less than the binding energy, most guests on these sites are paired in equilibrium, so the one with equilibrium vacancies counts from the pair, and equals the migration barrier. Clusters aren't allowed for. A guest that prefers another sort of site has to pay that difference too. A removed host atom goes to a reservoir at either of two limits. Each is where the host meets that pure element (body-centred cubic Ta; N₂ gas) or, if that comes first, where the other element's vacancies cost nothing. Each method has its own limits, which are named as in r²SCAN. These are outer bounds, which ignore antisites, the host's other compounds and any that the guest would form. A relaxation volume is by how much the defect would swell the crystal at a fixed shape (which the bulk modulus also assumes), and directions are on the conventional cell's three axes.", "known_errors": "Against measurements, the main method's activation energies with equilibrium vacancies, taken at a pure element's chemical potential or midway between the two and not at these records' narrower limits, were 51% off on average (2.25 eV, and at worst 101% too high, for Mo in MoSi₂) for 10 cases in TiC, ZrC, NbC, NiAl, MoSi₂, TiSi₂, CoSi₂ and TiN, and 9 were too high. That misses our mark for the values. The other functionals erred alike. The cell's size and the search's limits explain a part. The rest, which wasn't tested, is probably that real samples are off stoichiometry, and diffuse by clusters of defects or along boundaries. So diffusion in a real film may be many decades faster. The barrier wasn't checked apart from the other terms. In tests, a final mesh 1.6 times as dense moved 9 barriers by 0.01 eV on average (0.4% of their size, and 0.03 eV at most), and 21 vacancies' formation energies by 0.03 eV on average (1.4% of their size, and 0.13 eV at most). Cells of twice the size moved 14 barriers by 0.09 eV on average (3.0% of their size, and 0.39 eV at most), and 12 vacancies' formation energies by 0.07 eV on average (2.3% of their size, and 0.29 eV at most). VASP in our DFT code's place moved 7 barriers by 0.01 eV on average (0.3% of their size, and 0.02 eV at most), and 4 vacancies' formation energies by 0.01 eV on average (0.3% of their size, and 0.02 eV at most). The search can miss a lower path or form. Of 53 routes that a test searched again, twice as hard and with other potentials, 4 ended with a saddle or a resting form over 0.1 eV lower, and 2 with one that much higher, by up to 23% of the barrier. Binding energies are less sure in proportion. The denser mesh moved 7 of them by 0.03 eV on average (9% of their size, and 0.06 eV at most), and the larger cells moved 10 by 0.04 eV (10%, and 0.14 eV at most).", "host": {"name": "Ta₂N", "structure": "ε-Fe₂N type, a hexagonal metal with half its octahedral holes filled", "space_group": "P-31m (162)", "r²SCAN lattice constants, Å": [5.29, 5.29, 4.931], "r²SCAN bulk modulus, GPa": 298, "supercell": "108 sites, at least 11.67 Å from their images", "formation energy, eV per atom": {"r²SCAN": -1.03, "PBEsol": -1.06, "RPBE": -0.78, "optB86b-vdW": -1.03}, "r²SCAN mean Bader charges, e": {"Ta": 0.93, "N": -1.86}, "r²SCAN chemical potentials, in eV from the pure elements'": {"Ta-rich": {"Ta": 0.0, "N": -3.09}, "N-rich": {"Ta": -1.54, "N": 0.0}}}, "values": {"migration barrier, eV": {"r²SCAN": 3.95, "PBEsol": 4.01, "RPBE": 3.77, "optB86b-vdW": 3.88}, "vacancy's formation energy, eV": {"against pure Ta": {"r²SCAN": 2.55, "PBEsol": 2.77, "RPBE": 2.24, "optB86b-vdW": 2.67}, "Ta-rich": {"r²SCAN": 2.55, "PBEsol": 2.77, "RPBE": 2.24, "optB86b-vdW": 2.67}, "N-rich": {"r²SCAN": 1.0, "PBEsol": 1.18, "RPBE": 1.06, "optB86b-vdW": 1.12}}, "activation energy with equilibrium vacancies, eV": {"Ta-rich": {"r²SCAN": 6.06, "PBEsol": 6.33, "RPBE": 5.56, "optB86b-vdW": 6.08}, "N-rich": {"r²SCAN": 4.52, "PBEsol": 4.75, "RPBE": 4.39, "optB86b-vdW": 4.53}}, "binding energy of the lowest pair, eV": {"r²SCAN": 0.44, "PBEsol": 0.45, "RPBE": 0.44, "optB86b-vdW": 0.47}, "activation energy at a fixed concentration of vacancies, eV": {"r²SCAN": 3.51, "PBEsol": 3.56, "RPBE": 3.33, "optB86b-vdW": 3.41}, "r²SCAN binding energy of a pair 5.29 Å apart, partly with the quicker settings, eV": 0.01, "the path's highest hop that moves the guest": {"in which": "the guest moves 2.69 Å", "its top over the lowest pair, eV": {"r²SCAN": 0.95, "PBEsol": 0.94, "RPBE": 0.88, "optB86b-vdW": 0.92}}, "directions": "That barrier is for travel within the (0 0 1) plane or any equivalent. A vacancy that goes further than 5.5 Å from the guest wasn't tried, and might open more directions at that barrier.", "migration barrier in all three dimensions (an upper bound), eV": {"r²SCAN": 4.6, "PBEsol": 4.53, "RPBE": 4.36, "optB86b-vdW": 4.43}, "agreement": "r²SCAN, PBEsol, RPBE and optB86b-vdW put the migration barrier from 3.77 to 4.01 eV, a spread of 6% of r²SCAN's value."}, "rates": {"about": "Each is log₁₀ of a rate in s⁻¹, as ν exp(−E/kT) with that functional's energy. ν is 3.4 THz, the frequency in a sine-shaped well of the limiting hop's r²SCAN height, length and mass. That leaves out the entropy and the number of equivalent hops, which can add two or more decades, and an error of 0.1 eV is 0.75 decades at 400 °C.", "one pair's passages over the highest saddle": {"100 °C": {"r²SCAN": -40.9, "PBEsol": -41.7, "RPBE": -38.4, "optB86b-vdW": -39.9}, "400 °C": {"r²SCAN": -17.1, "PBEsol": -17.5, "RPBE": -15.7, "optB86b-vdW": -16.5}, "800 °C": {"r²SCAN": -6.0, "PBEsol": -6.3, "RPBE": -5.2, "optB86b-vdW": -5.7}}}, "the lowest form, in r²SCAN": {"form": "The guest is on a site of Ta, 0.48 Å from its centre. Empty site: Ta (2.5 Å from the guest).", "guest's nearest atoms' distances, Å": {"N": [2.34, 2.45, 2.45], "Ta": [2.83, 2.83, 2.85, 2.85]}, "guest's Bader charge, e": 0.18, "guest's Bader volume, Å³": 17.5, "guest's moment, μB": 0.0, "relaxation volume, Å³": -0.9, "atoms around the guest (x y z from it, Å)": "N 2.15 0.00 0.95; N -0.66 1.61 -1.72; N -0.66 -1.61 -1.72; Ta 1.16 -1.54 2.08; Ta 1.16 1.54 2.08; Ta -2.38 -1.52 -0.38; Ta -2.38 1.52 -0.38; Ta 0.24 3.03 -0.40; Ta 0.24 -3.03 -0.40; Ta -1.50 0.00 -2.85; Ta 2.89 -1.51 -0.36; Ta 2.89 1.51 -0.36; N -3.27 0.00 0.80; Ta 1.10 1.54 -2.90; Ta 1.10 -1.54 -2.91"}, "the highest saddle, in r²SCAN": {"on a hop in which": "an atom of Ta moves 2.84 Å", "that atom's nearest atoms' distances, Å": {"N": [2.05, 2.53, 2.67], "Ta": [2.6, 2.61]}, "guest's nearest atoms' distances, Å": {"N": [2.34, 2.37, 2.37], "Ta": [2.92, 2.93, 2.93, 3.04]}, "guest's Bader charge, e": 0.24, "guest's Bader volume, Å³": 15.3, "guest's moment, μB": 0.0, "relaxation volume, Å³": 2.6, "atoms around the guest (x y z from it, Å)": "N 2.00 0.03 1.21; N -0.92 -1.69 -1.38; N -0.92 1.65 -1.43; Ta -0.83 -2.55 1.14; Ta -1.75 -0.05 2.35; Ta 0.94 1.57 2.30; Ta 1.12 -1.41 2.45; Ta -2.61 1.58 -0.12; Ta 0.03 3.07 -0.13; Ta 2.63 -1.59 -0.08; Ta 0.83 -1.56 -2.52; Ta 2.69 1.52 -0.09; Ta -2.72 -1.44 -0.25; Ta -1.78 0.02 -2.55; Ta 0.85 1.52 -2.61"}, "path": {"about": "Energies here are r²SCAN's with the quicker settings, over form A, which is the lowest with the final ones. These hops can be repeated without end, and each round advances the guest by 4.58 Å along [1 -1 0] on average.", "forms": {"A": {"energy, eV": 0.0, "form": "The guest is on a site of Ta, 0.48 Å from its centre. Empty site: Ta (2.5 Å from the guest)."}, "B": {"energy, eV": 0.6, "form": "The guest is on a site of Ta, 0.16 Å from its centre. Empty site: Ta (4.2 Å from the guest)."}, "C": {"energy, eV": 0.46, "form": "The guest is on a site of Ta, 0.24 Å from its centre. Empty site: Ta (2.9 Å from the guest)."}, "D": {"energy, eV": 0.42, "form": "The guest is on a site of Ta, 0.26 Å from its centre. Empty site: Ta (2.9 Å from the guest)."}, "E": {"energy, eV": 0.5, "form": "The guest is on a site of Ta, 0.17 Å from its centre. Empty site: Ta (5.1 Å from the guest)."}, "F": {"energy, eV": 0.44, "form": "The guest is on a site of Ta, 0.16 Å from its centre. Empty site: Ta (5.2 Å from the guest)."}}, "hops": [{"from": "A", "to": "B", "in which": "an atom of Ta moves 2.97 Å", "top, eV": 3.95}, {"from": "B", "to": "C", "in which": "an atom of Ta moves 2.84 Å", "top, eV": 3.95}, {"from": "C", "to": "D", "in which": "the guest moves 2.69 Å", "top, eV": 0.98}, {"from": "D", "to": "E", "in which": "an atom of Ta moves 2.84 Å", "top, eV": 3.6}, {"from": "E", "to": "F", "in which": "an atom of Ta moves 2.81 Å", "top, eV": 3.61}, {"from": "F", "to": "E", "in which": "an atom of Ta moves 2.81 Å", "top, eV": 3.61}, {"from": "E", "to": "D", "in which": "an atom of Ta moves 2.84 Å", "top, eV": 3.6}, {"from": "D", "to": "C", "in which": "the guest moves 2.69 Å", "top, eV": 0.98}, {"from": "C", "to": "B", "in which": "an atom of Ta moves 2.84 Å", "top, eV": 3.95}, {"from": "B", "to": "A", "in which": "an atom of Ta moves 2.97 Å", "top, eV": 3.95}, {"from": "A", "to": "A", "in which": "the guest moves 2.05 Å", "top, eV": 0.35}]}, "run_times": ["r²SCAN relaxation of the perfect supercell, in our DFT code (108 atoms): 62 s on 16 vCPUs (AMD EPYC).", "r²SCAN single points at the full cutoff, on the fine mesh with a search for lower electronic states, and on the coarse mesh, in our DFT code, 2 runs (107 to 108 atoms): 356 to 373 s each on 32 vCPUs (AMD EPYC).", "single points in PBEsol, RPBE, optB86b-vdW, in our DFT code, 2 runs (107 to 108 atoms): 112 to 140 s each on 8 vCPUs (AMD EPYC).", "relaxations of a reference crystal or molecule in each functional, in our DFT code, 8 runs (1 to 9 atoms): 5 to 60 s each on 8 vCPUs (AMD EPYC).", "a search for forms and paths with the learned potential PET-OMat-S 1.0, which only proposes structures (107 atoms): 749 s on 8 vCPUs (Intel Xeon).", "a stretch of the search for the lowest path, which is many r²SCAN relaxations and elastic bands, in our DFT code (107 atoms): 631 s on one H100.", "r²SCAN single points at the full cutoff, on the fine mesh with a search for lower electronic states, and on the coarse mesh, in our DFT code, 8 runs (107 to 108 atoms): 32 to 44 s each on one H100.", "single points in PBEsol, RPBE, optB86b-vdW, in our DFT code, 2 runs (107 to 108 atoms): 10 to 42 s each on one H100.", "a search for single sites' forms with the learned potential PET-OMat-S 1.0, which only proposes structures, 2 runs (107 to 108 atoms): 57 to 506 s each on 4 vCPUs (AMD EPYC).", "r²SCAN relaxations of one site, in our DFT code, 2 runs (107 to 108 atoms): 87 to 264 s each on 8 vCPUs (AMD EPYC, AMD EPYC 9755)."]}